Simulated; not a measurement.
{"property": "XPS core-level shifts at a defect", "host": "zircon, ZrSiO₄", "formula": "ZrSiO4", "space_group": "I4_1/amd", "defect": "P on a site of Si next to a vacancy of Si", "symbol": "P_Si–v_Si(-3)", "charge": -3, "series": ["Core-level shifts of P in zircon, ZrSiO₄", "Core-level shifts of the host's atoms around a guest on a site of Si next to a vacancy of Si in zircon, ZrSiO₄"], "method": "Every value is calculated by DFT, and not measured, in the plane-wave PAW program VASP 6.6.1. The cell has 180 sites, on a lattice from r²SCAN in our DFT code, with one mean-value k-point, a cutoff of 410 eV and the PAW files O, P_GW, Si_GW and Zr_sv. The start is the lowest state of this charge in an earlier search of many sites, shapes and spins, in r²SCAN and HSE06. Its relaxation is in the meta-GGA r²SCAN, as a closed shell. That state's bonds, charges and core levels are used to choose at most three atoms, within 5.5 Å of the defect. On that structure, r²SCAN, the screened hybrid HSE06 and the GGA PBEsol give each one's binding energy as the difference of two total energies (ΔSCF), without and with a whole core hole. Its electron leaves the cell, the valence electrons relax, and the atoms and the other core electrons are held. The hole has no spin, and there is no spin–orbit coupling. Such an energy holds a constant of the PAW file, so only its shift is given, from a reference in the same supercell. Our own code aligns each cell with the perfect one by its far atoms' core levels, and takes out the potential of a charged defect's images, as Kumagai and Oba's point charges (Phys. Rev. B 89, 195205) in the crystal's calculated static permittivity. Bader charges are from critic2, with the smooth valence density summed in the whole density's basins, so they can differ from all-electron ones. The warm-ups start from neutral atoms' density, which in a charged cell draws a harmless warning from VASP's mixer (BRMIX).", "definitions": "A positive shift is to a higher binding energy. It's that between two peaks of one sample, with one Fermi level, in the limit of few defects. A defect that moves the Fermi level also moves all the peaks together, which isn't counted. A charged defect's own potential is counted, with no screening by free carriers or by a nearby defect of the other sign. The initial-state part is from the Kohn–Sham core level in the ground state, and the screening part is the rest, which is negative where the electrons screen the hole better than at the reference. The final state is the one that an SCF with a closed shell reached, and there are no satellites, widths or intensities. Few atoms lie beside a dilute defect, so a shift doesn't show that its peak could be seen. A small v is a vacancy.", "lab_check": "This method missed its lab check, whose mark was a mean miss of 25%. On 36 shifts of a host's atom with one or two known bonds changed, r²SCAN's mean miss was 0.63 eV, or 56% of the measured shifts' mean size (59% in HSE06 and 52% in PBEsol). Of the 34 that were measured at 0.3 eV or more, it gave 33 the right sign and 1 almost no shift, but it gave the smaller shift of Si–H in silicon the wrong sign. All are lines of O, C, Si, Ge or As, so no metal's line was checked, and none was measured at a lone defect in a bulk crystal. They are of the same bond at a surface, at an interface or in a film, where its strain, screening and charge differ. Our shift was too large in 13 of the 14 where our defect was charged (mostly O–H), and too small in 15 of the 22 where it was neutral. On 6 shifts between two forms of a guest, mostly in heavily doped or implanted samples, r²SCAN's mean miss was 2.55 eV (89%), with every sign right. Most of that miss is from two shifts in SiO₂ between forms of opposite charge, which it made about 2.5 times too large.", "known_error": "In our tests in r²SCAN, a cell about twice as large moved 35 shifts at 16 charged defects by a mean 0.02 eV (1.5% of their mean size) and at most 0.08, and 12 shifts at 6 neutral ones by a mean 0.04 eV (6%) and at most 0.15, at a deep defect in silicon. A cutoff of 600 eV with harder PAW files for the light elements moved 20 shifts by a mean 0.01 eV (0.7%). Like atoms' core levels in the perfect cells differ by up to 0.04 eV, and mostly by under 0.01, so a shift of under 0.1 eV means little. Searching 61 defects again, with three times the random moves, found a lower state at 7 of their 183 stable charges (4%).", "notes": ["In our tests on a few gas molecules, the frozen core of this PAW file for P made P 2p shifts about 8% larger than all-electron ΔSCF's in PySCF."], "lines": [{"line": "P 2p", "atom": "P1", "which": "the defect's own P", "neighbours_in_r²SCAN": "4 O at 1.53 to 1.55 Å", "Bader_charge_in_r²SCAN_e": 3.75, "against": "the line of P_Si(+1) in the same crystal", "shift_eV": {"r²SCAN": -1.03, "HSE06": -1.05, "PBEsol": -1.01}, "agreement_between_methods": "The three methods agree on the sign. They span 0.04 eV, or 4% of their mean size.", "parts_in_r²SCAN_eV": {"initial_state": -1.03, "screening": 0.0}, "alignment_and_images_included_in_r²SCAN_eV": -1.08, "reference_sites_in_r²SCAN": [{"neighbours": "4 O at 1.54 Å", "Bader_charge_e": 3.75}]}, {"line": "O 1s", "atom": "O5", "which": "the O whose bonds the defect changes most, or one of several such, which is on or near a site of its own, 1.5 Å from the nearest part of the defect", "neighbours_in_r²SCAN": "1 P at 1.55 Å and 2 Zr at 2.20 to 2.39 Å", "Bader_charge_in_r²SCAN_e": -1.49, "against": "the line of O in the perfect crystal", "shift_eV": {"r²SCAN": 0.39, "HSE06": 0.4, "PBEsol": 0.33}, "agreement_between_methods": "The three methods agree on the sign. They span 0.07 eV, or 19% of their mean size.", "parts_in_r²SCAN_eV": {"initial_state": 0.21, "screening": 0.18}, "alignment_and_images_included_in_r²SCAN_eV": -0.79, "reference_sites_in_r²SCAN": [{"neighbours": "1 Si at 1.62 Å and 2 Zr at 2.13 to 2.28 Å", "Bader_charge_e": -1.48}]}, {"line": "O 1s", "atom": "O6", "which": "of the O at and around the defect, the one with the largest initial-state shift, which is on or near a site of its own, 1.8 Å from the nearest part of the defect", "neighbours_in_r²SCAN": "2 Zr at 1.91 to 1.99 Å", "Bader_charge_in_r²SCAN_e": -1.16, "against": "the line of O in the perfect crystal", "shift_eV": {"r²SCAN": -2.99, "HSE06": -3.08, "PBEsol": -2.85}, "agreement_between_methods": "The three methods agree on the sign. They span 0.23 eV, or 8% of their mean size.", "parts_in_r²SCAN_eV": {"initial_state": -2.34, "screening": -0.65}, "alignment_and_images_included_in_r²SCAN_eV": -0.82, "reference_sites_in_r²SCAN": [{"neighbours": "1 Si at 1.62 Å and 2 Zr at 2.13 to 2.28 Å", "Bader_charge_e": -1.48}]}], "structure_in_r²SCAN": {"shape": "One P lies on a 4-fold site of Si, with 4 O at 1.53 to 1.55 Å. A 4-fold site of Si is empty, 3.64 Å from the P.", "largest_force_eV_per_Å": 0.02, "triplet_above_the_closed_shell_at_this_structure_and_k_point_eV": 4.72, "nearest_and_most_shifted_atoms": {"columns": "atom, x, y and z (Å from the defect's middle), Bader charge (e), and initial-state shift (eV; O 1s, P 2p and Zr 3d) from its own site in the perfect crystal, or for one of the defect's own atoms from its reference", "rows": ["P1 -0.002 1.665 -0.739 +3.75 -1.03", "O2 -1.196 1.678 0.223 -1.50 +0.09", "O3 1.192 1.679 0.224 -1.50 +0.09", "O4 -0.001 0.509 -1.754 -1.49 +0.08", "O5 -0.003 2.850 -1.737 -1.49 +0.21", "O6 1.320 -1.667 -0.418 -1.16 -2.34", "O7 -1.318 -1.666 -0.418 -1.16 -2.34", "O8 -0.002 -2.981 1.907 -1.16 -2.33", "O9 0.003 -0.327 1.906 -1.16 -2.31", "Zr10 0.001 -1.712 -1.913 +2.70 -1.57", "Zr11 0.001 -1.675 3.420 +2.71 -1.58", "Zr12 0.000 1.606 -3.782 +2.74 -0.49", "Zr13 0.001 1.520 2.325 +2.65 -1.53", "O14 -0.006 3.735 1.818 -1.51 -0.90", "O15 2.076 1.648 -3.315 -1.49 -0.54", "O16 -2.084 1.654 -3.320 -1.49 -0.50", "Zr17 3.194 -1.670 -0.797 +2.67 -1.59", "Zr18 -3.192 -1.671 -0.797 +2.67 -1.59"]}, "references": {"P_Si(+1)": "One P lies on a 4-fold site of Si, with 4 O at 1.54 Å."}, "primitive_cell_Å": ["3.3114 3.3114 2.9940", "-3.3114 -3.3114 2.9940", "3.3114 -3.3114 -2.9940"], "supercell_matrix": [[-3, -2, -2], [2, 0, -1], [0, -1, 2]], "nearest_image_Å": 13.8}, "run_times": ["r²SCAN relaxation in VASP, with core levels and a triplet's single point, 2 runs (179 to 180 atoms): 1,321 to 1,408 s each on 16 vCPUs (AMD EPYC, Intel Xeon).", "r²SCAN relaxation of the perfect cell in VASP, with core levels (180 atoms): 726 s on 16 vCPUs (AMD EPYC).", "r²SCAN single point in VASP, and its Bader charges in critic2, 3 runs (179 to 180 atoms): 317 to 510 s each on 16 vCPUs (AMD EPYC, Intel Xeon).", "r²SCAN single points without a core hole and with each, in VASP, from a semilocal warm-up, 3 runs (179 to 180 atoms): 641 to 1,296 s each on 16 vCPUs (AMD EPYC, Intel Xeon).", "HSE06 single point without a core hole, in VASP, from a semilocal warm-up, 3 runs (179 to 180 atoms): 1,585 to 2,175 s each on 16 vCPUs (AMD EPYC).", "HSE06 single point with a core hole, in VASP, from a semilocal warm-up, 5 runs (179 to 180 atoms): 1,510 to 1,920 s each on 16 vCPUs (AMD EPYC, Intel Xeon).", "PBEsol single points without a core hole and with each, in VASP, from a semilocal warm-up, 3 runs (179 to 180 atoms): 291 to 966 s each on 16 vCPUs (AMD EPYC, Intel Xeon).", "PBEsol single point without a core hole, in VASP, from a semilocal warm-up (180 atoms): 254 s on 16 vCPUs (AMD EPYC)."]}